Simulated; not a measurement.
{"formula": "RbGaCr2O8", "space_group": "C2/m", "property": "point defect", "of": {"defect": "Mg on Ga's site"}, "method": {"name": "DD-RSH-CAM supercell at one k-point, with the atoms held where r²SCAN left them after a search in PBEsol, and corrected for its size", "program": "VASP 6.6.1, with our DFT code for the band gap and the permittivities, and pydefect 0.10.1 for the correction", "known_error": "Four deep acceptors' levels were 0.4 to 1.2 eV deeper than measured."}, "notes": ["Charges from +1 to −1 were calculated, in a supercell of 48 atoms whose images lie 9.7 Å apart. There, at one mean-value k-point, away from Γ, VASP relaxed ten defect structures with PBEsol, and then, with r²SCAN, the best at each charge that the defect held. A relaxation stops, often at its first step in the second functional, once it is predicted to gain under 4 meV more in the first or 8 meV in the second, and that gain is counted. One that runs out of steps may have up to 50 meV left. The size correction (after Kumagai and Oba) uses a static permittivity of 5.4 to 9.1 by axis.", "VASP then ran DD-RSH-CAM on three of the defect's structures and on the perfect cell, with the atoms held. Those are the states that were stable in r²SCAN or might become so, and the hybrid hasn't tested any other charge. The valence-band top is the perfect cell's highest level, moved by r²SCAN's step from its k-point to the true top, and the gap of 5.9 eV is DD-RSH-CAM's by our DFT code. DD-RSH-CAM's share of exact exchange falls from 100% at short range to 31% at long range, which is the inverse of the crystal's electronic permittivity, and is half way between at 0.4 Å. Where a band edge is made of d levels whose shell isn't full, DD-RSH-CAM's gap can be far too wide: by 1 to 3 eV in the monoxides from MnO to NiO (Liu et al., 2020, J. Phys.: Condens. Matter 32, 015502). In our tests it is 0.7 eV too wide in TiO₂, whose shell is empty, and in LiCoO₂, whose cobalt has no moment, it is 6.5 eV where HSE06 gives 4.2.", "This Mg has no valence electron left to give once the defect's charge is −1, so at +1 the further holes are on the host's atoms. Only the nearest neighbours are listed, so longer bonds may be left out.", "The remaining notes are on the crystal's structure and ground state.", "In a chromate or an alkali metal's vanadate, the gap in r²SCAN can be too wide, as four were by 15 to 23% in our tests."], "caution": "Some of these results are doubtful; see the notes after them.", "structure": {"cell": {"a": 8.59, "b": 5.442, "c": 8.035, "beta": 95.94}, "sites": [["Rb", "2a", 0, 0, 0], ["Ga", "2c", 0, 0, 0.5], ["Cr", "4i", 0.3771, 0, 0.695], ["O", "4i", 0.2278, 0, 0.5518], ["O", "4i", 0.3231, 0, 0.8794], ["O", "8j", 0.0159, 0.2491, 0.327]], "relaxed_in": "r²SCAN", "starting_structure": "a calculated one from the Materials Cloud three-dimensional crystals database, as copied in the data set Massive Atomic Diversity"}, "values": {"host_band_gap_eV": 5.86, "stable_charges": [1, 0, -1], "further_charges_may_be_stable": true, "transition_levels": [{"charges": "+1/0", "above_valence_band_eV": 1.14, "below_conduction_band_eV": 4.71}, {"charges": "0/-1", "above_valence_band_eV": 2.72, "below_conduction_band_eV": 3.14}]}, "ground_state": {"method": "r²SCAN", "program": "our DFT code", "energy_above_hull_meV_per_atom": 0, "magnetic_order": "none"}, "notes_on_the_results": {"notes": ["As the Fermi level rises through the gap, the defect's charge goes from +1 to 0, then −1. (+1/0) lies 1.14 eV above the valence-band top and 4.71 eV below the conduction-band bottom. (0/−1) lies 2.72 eV above the valence-band top and 3.14 eV below the conduction-band bottom.", "Counting from the valence-band top, the study from r²SCAN's energies, in HSE06's gap of 3.8 eV, has (0/−1) at 1.08 eV. That puts (0/−1) 2.68 eV below HSE06's conduction-band bottom. That study's energy at a charge of 0 isn't plain r²SCAN's, whose self-interaction tends to spread a carrier. The trapped hole's energy is taken from its orbital, as calculated in the same structure without that carrier.", "At a charge of −1, it has 6 O at 2.04 Å, where Ga had 6 O at 1.96 Å. At a charge of 0, with one unpaired electron and 87% of the atoms' spin on one Cr and three O, it has 6 O at 2.00 to 2.15 Å, where Ga had 6 O at 1.96 Å. At a charge of +1, it has 5 O at 1.95 to 2.13 Å, where Ga had 6 O at 1.96 Å (of which 1 O is now 2.39 Å away), and lies 0.4 Å off the site, and one O atom has moved 1.2 Å off its site, and two O have formed a bond of 1.43 Å.", "At a charge of 0, DD-RSH-CAM leaves a force of 4.0 eV/Å, net of any in the perfect cell, on an atom, so that state might gain up to some tenths of an eV by relaxing. With self-interaction taken out, the study in r²SCAN traps a hole 1.08 eV from the valence-band top, at a charge of 0. Methods can differ by half an eV or more on such a carrier, even on one structure.", "No starting structure put a second hole into the first one's distortion, so a state with two may lie lower than any here, which would deepen its level or add one.", "In the study in r²SCAN, the last hole at a charge of +1 is bound hardly more deeply, if at all, than one that traps itself in the perfect crystal, which gains 0.38 eV with its self-interaction avoided. So it may belong or pass to the host, and that charge may not be stable."]}, "run_times": {"this_property": ["Our DFT code, r²SCAN DFPT permittivity and Born charges with their ground state (12 atoms, 96 k-points, further k-points of its own for the field's response): 14 s on 16 vCPUs (AMD EPYC).", "Our DFT code, RPA@r²SCAN dielectric matrix at one q-point with its ground state (12 atoms, 3 k-points, 779 empty bands, 150 eV screening cutoff): 15 s on 16 vCPUs (Intel Xeon).", "Our DFT code, DD-RSH-CAM single point (12 atoms, 63 k-points): 62 s on 16 vCPUs (Intel Xeon).", "Our DFT code, DD-RSH-CAM's screened stand-in single point with band energies (12 atoms, 63 k-points, bands at 5 k-points): 1.7 min on 16 vCPUs (Intel Xeon).", "Our DFT code, r²SCAN single point (12 atoms, 48 k-points): 9 s on 4 vCPUs (Intel Xeon).", "Our DFT code, HSE06 single point with band energies (12 atoms, 63 k-points, bands at 5 k-points): 86 s on 16 vCPUs (AMD EPYC).", "Our DFT code, r²SCAN single point with band energies (12 atoms, 108 k-points, bands at 4 k-points): 12 s on 4 vCPUs (Intel Xeon).", "Our DFT code, r²SCAN DFPT Γ-point phonons, permittivity and Born charges with their ground state (12 atoms, 96 k-points, further k-points of its own for the field's response): 29 s on 16 vCPUs (AMD EPYC).", "pydefect, finite-size charge corrections, 18 runs: 2 to 3 s each on 4 vCPUs (AMD EPYC), summing to 38 s.", "Its runs, timed or not, include those on the perfect crystal, and the semilocal search for the defect's structures."]}}